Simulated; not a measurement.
{"formula": "Mn3FeTe6", "space_group": "R3", "property": "electric field gradients and quadrupole couplings", "method": {"name": "r²SCAN", "program": "dft", "known_error": "In our tests on 74 crystals, none a known magnet or with a U, 83 quadrupole couplings lay typically 10% from the measured ones, but small ones can be far off, and in four salts with nearly degenerate d orbitals Fe's Mössbauer splittings were mostly 1.6 to 3 times too large."}, "notes": ["The gradients are for atoms at rest. Vzz is the tensor's principal value of largest size. A coupling is the size of eQVzz/h, for the isotope's tabulated quadrupole moment Q (Stone, IAEA, INDC(NDS)-0833, 2021). A site's number counts its element's sites in the structure's order.", "Spin–orbit coupling is left out, which can move the gradients at and beside Te. In our tests it moved some heavy elements' by next to nothing, and Bi's in Bi₂Se₃ by over half.", "The gradients are those of the magnetic state, whose order, uneven filling of the orbitals or slight distortion can give a site a gradient or an asymmetry that the structure's symmetry forbids. Where it makes a site's atoms differ, the largest is given. An NQR line leaves out the hyperfine field of that order, which would split it.", "The remaining notes are on the crystal's structure and ground state.", "r²SCAN can give a metal moments that are too large, or that the real one lacks, and can choose the wrong order."], "caution": "Some of these results are doubtful; see the notes after them.", "values": {"sites": {"Mn1": {"Vzz_1e21_V_per_m2": 0.53, "asymmetry": 0.0, "Vzz_axis": "along c", "isotope": "55Mn", "quadrupole_coupling_size_MHz": 4.24, "highest_NQR_line_MHz": 1.27}, "Mn2": {"Vzz_1e21_V_per_m2": 0.46, "asymmetry": 0.0, "Vzz_axis": "along c", "isotope": "55Mn", "quadrupole_coupling_size_MHz": 3.67, "highest_NQR_line_MHz": 1.1}, "Mn3": {"Vzz_1e21_V_per_m2": 0.25, "asymmetry": 0.0, "Vzz_axis": "along c", "isotope": "55Mn", "quadrupole_coupling_size_MHz": 2.01, "highest_NQR_line_MHz": 0.602}, "Fe": {"Vzz_1e21_V_per_m2": 2.41, "asymmetry": 0.0}, "Te1": {"Vzz_1e21_V_per_m2": -14.5, "asymmetry": 0.7}, "Te2": {"Vzz_1e21_V_per_m2": -19.7, "asymmetry": 0.38}}}, "structure": {"cell": {"a": 7.021, "c": 18.297}, "sites": [["Mn", "3a", 0, 0, 0], ["Mn", "3a", 0, 0, 0.1818], ["Mn", "3a", 0, 0, 0.5], ["Fe", "3a", 0, 0, 0.681], ["Te", "9b", -0.0156, 0.6524, 0.9246], ["Te", "9b", -0.0125, 0.3336, 0.423]], "relaxed_in": "r²SCAN", "starting_structure": "a calculated one from the Alexandria database"}, "ground_state": {"method": "r²SCAN", "program": "dft", "energy_above_hull_meV_per_atom": 72, "magnetic_order": "ferrimagnetic"}, "notes_on_the_results": {"notes": ["At Mn3, a coarser mesh of k-points changes the gradient by 5%.", "By Löwdin's projections, Mn1's d orbitals hold 5.46 electrons, and dxy + dx²−y² − (dxz + dyz)/2 − dz² is −0.01, with z along the axis of Vzz; Mn2's d orbitals hold 5.47 electrons, and dxy + dx²−y² − (dxz + dyz)/2 − dz² is 0.00, with z along the axis of Vzz; Mn3's d orbitals hold 5.47 electrons, and dxy + dx²−y² − (dxz + dyz)/2 − dz² is −0.01, with z along the axis of Vzz. These counts move charge from anions to cations, so they compare only between sites with like neighbours, and to about 0.03 electron. A positive imbalance makes Vzz more positive, but uneven p orbitals, which aren't counted, often outweigh it.", "At Fe, Te1 and Te2, a coarser mesh of k-points may change the gradient by up to a quarter, or by 0.04 × 10²¹ V/m² where it is small."]}, "run_times": {"this_property": ["r²SCAN single point with electric field gradients, 2 runs (10 atoms, spin-polarised): 1.9 min (9×9×9 k-mesh) and 3.4 min (12×12×12 k-mesh) on 16 vCPUs.", "r²SCAN single point (10 atoms, 7×7×7 k-mesh, spin-polarised): 42 s on 16 vCPUs (AMD EPYC).", "Together these used 95 vCPU-minutes."]}}